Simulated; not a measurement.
{"formula": "K2CuBr2Cl2", "space_group": "Fmmm", "property": "magnetic ground state among collinear orders", "method": {"name": "r²SCAN+rVV10", "program": "dft", "known_error": "On insulators without a U in our tests, it told rightly whether a magnet has a net moment or is an antiferromagnet in 124 of 135, missed measured ordered moments by 0.4 μB on average, and gave an order to 9 of 22 that really have none. Its competing phases and elements may have used any of our builds. Put on one zero, their energies agreed within 0.13 meV per atom in nine of ten, but about one magnetic run in fifty ended in another state."}, "notes": ["The moments are spins alone, and a site's is that within a sphere whose radius is about 0.4 of its atom's shortest bond.", "Without a U, the gap in r²SCAN+rVV10 of a compound with moments on an open d shell can be several times too narrow."], "caution": "Some of these results are doubtful; see the notes after them.", "values": {"magnetic_order": "antiferromagnetic", "kind_of_order_is_decided_in_this_method": true, "net_moment_μB_per_formula_unit": 0.0, "site_moments_μB": {"Cu": [0.51, -0.51], "Br": [0.09, -0.09], "Cl": [0.08, -0.08]}, "list_of_orders": [{"order": "the ground state's order (spins opposed in none of the Cu–Cu pairs at 6.26 Å and all at 6.76 Å)", "energy_meV_per_magnetic_atom": -15.9}, {"order": "spins opposed in all of the Cu–Cu pairs at 6.26 Å and none at 6.76 Å", "energy_meV_per_magnetic_atom": -15.7}, {"order": "spins opposed in half of the Cu–Cu pairs at 6.26 Å and half at 6.76 Å", "energy_meV_per_magnetic_atom": -10.5}, {"order": "parallel spins", "energy_meV_per_magnetic_atom": 0}]}, "structure": {"cell": {"a": 8.188, "b": 9.472, "c": 10.746}, "sites": [["K", "8f", 0.25, 0.25, 0.25], ["Cu", "4a", 0, 0, 0], ["Br", "8h", 0, 0.2589, 0], ["Cl", "8i", 0, 0, 0.2095]], "relaxed_in": "r²SCAN+rVV10", "starting_structure": "a calculated one from the Alexandria database"}, "ground_state": {"method": "r²SCAN+rVV10", "program": "dft", "energy_above_hull_meV_per_atom": 17}, "notes_on_the_results": {"notes": ["By their coarse meshes of k-points, the list's energies can be several meV off.", "Spins are parallel out to 6.26 Å, and opposed in all of the Cu–Cu pairs at 6.76 Å and in all at 7.16 Å. The spins form alternating (001) layers, 5.4 Å apart. With its spins parallel, the net moment is 1.00 μB per formula unit, which counts the spin outside the spheres too.", "This is the lowest state found from six collinear starts. The list's distances and energies, per Cu, are from rougher runs with fewer k-points, on the structure relaxed from parallel spins. With the full k-points, and relaxed only where that promised a gain, this state lies 15.9 meV per Cu below parallel spins. Relaxing this order promised next to no gain, so its structure is the one to which the parallel start relaxed. The list leaves out further states, from +0.2 up.", "By our own fit to the orders' energies, the couplings compete. So a non-collinear order, which this search leaves out, is likely to be lower."]}}